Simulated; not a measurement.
{"formula": "RbPuSn2F8", "space_group": "P2/m", "property": "band gap", "method": {"name": "HSE06, without phonons or spin–orbit coupling", "program": "dft", "known_error": "We have no test on such magnets, and in our tests on four magnetic dioxides of actinides HSE06 missed the measured gap by 0.3 eV on average."}, "notes": ["The least direct gap is taken within one spin.", "Spin–orbit coupling, which is left out, splits a partly filled f shell, and may change this gap markedly.", "Coordinates of k are in the reciprocal axes of the conventional cell.", "The remaining notes are on the crystal's structure and ground state.", "A partly filled 5f shell has several states in r²SCAN, and a calculation can end in one that is up to 0.1 eV per atom above the lowest, with another gap and another ranking of the magnetic orders.", "r²SCAN puts the filled 5f levels of plutonium too high and the empty ones too low, so the real gap may be much wider than r²SCAN's, as it was by 1.5 to 2 eV in our tests of three dioxides.", "r²SCAN+rVV10 can choose the wrong magnetic order, or give one to a crystal that really has none."], "caution": "The crystal's structure or ground state is in some doubt; see the notes after the results.", "values": {"band_gap_eV": 3.62, "gap_type": "indirect, but nearly direct", "valence_top_at": "zone-boundary point k = (0.5, 0.5, 0)", "conduction_bottom_at": "Γ", "least_direct_gap_eV": 3.65, "least_direct_gap_at": "Γ", "band_gap_with_spin_orbit_eV": null}, "structure": {"cell": {"a": 6.319, "b": 4.245, "c": 7.691, "beta": 93.13}, "sites": [["Rb", "1a", 0, 0, 0], ["Pu", "1c", 0, 0, 0.5], ["Sn", "2n", 0.4531, 0.5, 0.748], ["F", "2m", 0.2464, 0, 0.3057], ["F", "2m", 0.2986, 0, 0.7293], ["F", "2n", 0.1076, 0.5, 0.6396], ["F", "2n", 0.2972, 0.5, 0.9803]], "relaxed_in": "r²SCAN+rVV10", "starting_structure": "a calculated one from the Alexandria database"}, "ground_state": {"method": "r²SCAN+rVV10", "program": "dft", "energy_above_hull_meV_per_atom": 81, "band_gap_eV": 1.27, "band_gap_with_spin_orbit_eV": 1.03, "magnetic_order": "ferromagnetic", "kind_of_order_is_decided_in_this_method": false}, "notes_on_the_results": {"notes": ["Both edges belong to the majority spin.", "HSE06 with spin–orbit coupling isn't set up here for magnets. The change that the coupling makes in r²SCAN+rVV10 would leave a gap of 3.38 eV, but what it does to this partly filled shell there needn't hold in HSE06.", "The remaining notes are on the crystal's structure and ground state.", "The crystal's relaxation moved far from the starting structure.", "The ground state's moments on plutonium are the spins alone, without the orbital moments that spin–orbit coupling brings. The real moments on plutonium, and their order, may be quite different, or they may vanish.", "The magnetic order is undecided, since the lowest states are too close to rank with confidence.", "The gap depends on the order: in r²SCAN+rVV10 and on the same k-points, another state, with opposed spins and no net moment, has a gap that is 0.08 eV wider."]}, "run_times": {"this_property": ["HSE06 single point with band energies, 2 runs (12 atoms, 36 k-points, bands at 5 k-points, spin-polarised): 2.6 to 3.1 min each on 16 vCPUs (Intel Xeon).", "PBEsol+U single point, 2 runs (12 atoms, 18 k-points, spin-polarised): 14 s each on 4 vCPUs (Intel Xeon).", "PBEsol+U search for the lowest filling of the orbitals (12 atoms, 18 k-points, spin-polarised, light settings): 34 s on 4 vCPUs (Intel Xeon).", "Together these used 95 vCPU-minutes."]}}